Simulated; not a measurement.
{"what": "Decomposition of BBr3 in the gas", "formula": "BBr3", "about": "The first step by which one uncharged molecule falls into two, in the gas, which competes with atomic layer deposition. Routes of several steps, chains of radicals, reactions between molecules and those on surfaces weren't searched, and any of them can be far faster. The molecule is a precursor, a co-reactant or a possible by-product of a cycle that deposits a conductor, and may never have been made. Formulas show which atoms are joined, and no multiple bonds.", "method": {"program": "The DFT code, in Gaussian basis sets, with all electrons and scalar relativity (X2C), but for the values that are marked as in plane waves.", "search": "The learned potential OrbMol-v2 searched each species' shapes, conformers and spins. It also ranked the breaking of every bond outside a ring, and the usual eliminations, in which an atom or group moves through a ring of up to six to another that then leaves. It sought the saddles of up to six with low products. DFT followed the loss of each ligand from a metal, and what the potential found likeliest of the rest. Retro-ene steps, those that break two bonds of a ring, and most within one alkyl group weren't searched.", "structures": "The lowest few forms of each low spin, and the saddles, were relaxed in PBE0-D3(BJ), which also gave the harmonic vibrations. That used x2c-TZVPPall on C and H, and the energies' basis on other atoms.", "energies": "Single points on those structures, each with a search for lower electronic states, in x2c-TZVPPall (quadruple zeta from K on) with added diffuse functions, and with no counterpoise correction. Open shells are unrestricted, and so is a singlet where that lowers it. Each species has the spin that is lowest in ωB97M-V, which is the main method, and a saddle has the molecule's. ωB97M(2) is a double hybrid, which can fail badly for a partly filled d shell.", "CCSD(T)": "On restricted Hartree–Fock orbitals, in x2c-TZVPPall, plus MP2's change on going to x2c-QZVPPall with added diffuse functions. Hf to Hg instead have cc-pwCVTZ-PP and cc-pwCVQZ-PP, with core potentials. The valence is correlated, with any shells just under it. It isn't extrapolated to a complete basis.", "plane_waves": "Four functionals that are used on metals' surfaces are shown for comparison, and enter no rate. They are PAW single points on the same structures and spins, with 10 Å or more between periodic images, and cutoffs centred on 510 or 570 eV. RPBE has no dispersion, and optB88-vdW is close kin to rev-vdW-DF2, so their agreement shows little.", "thermal_terms": "An ideal gas of rigid rotors with unscaled harmonic vibrations, in one conformer. The entropy of modes under about 100 cm⁻¹ is damped by Grimme's formula. All the methods share these terms, and the spin–orbit shift.", "charges_and_bond_orders": "Intrinsic charges come from the DFT code's own form of intrinsic atomic orbitals, and bond orders are Wiberg–Mayer indices in similar orbitals.", "rates": "A channel with a saddle has transition-state theory's rate, with no tunnelling. One without is a rough ceiling, as no path was calculated: the equilibrium constant, times the rate at which its products would rejoin at every collision of hard spheres 5 Å across. That ceiling and kT/h cap every channel. A barrier to rejoining, a change of spin or the need to line up can make the real rate lower by powers of ten. Each is then slowed to 100 Pa of N2 by Lindemann and Hinshelwood's formula, with strong collisions and harmonic states. They're forward rates alone, and an error of 10 kJ/mol changes one 8-fold at 300 °C. The shared entropies' error can be tenfold too, and isn't in the spread."}, "check_against_measurements": "On 36 measured main-group bond enthalpies (nearly all to H, halogens or alkyls, and none of them to Ga or In), ωB97M-V is off by a mean of 10 kJ/mol (3.1%), and passes the marks that were set beforehand. Those had too few cases like this molecule's fastest channel to check it. Against 5 measured rates of silanes' and aluminium alkyls' eliminations at high pressure, the rates were off by a mean factor of 18.1 in ωB97M-V, 19.8 in PBE0-D3(BJ) and 86.0 in r²SCAN-D4. As free-energy barriers, in ωB97M-V, 8 differences between them of over 0.2 eV (0.68 on average) were 29% off, and 100% had the right sign. So ωB97M-V missed our pass mark (tenfold, with differences under 50% off and 85% right in sign). No transition metal's rate was checked, nor the slowing at low pressure.", "searched": {"starts_of_the_molecule": 16, "channels_ranked_by_the_learned_potential": 2, "saddles_sought": 0, "saddles_that_it_found": 0}, "channels": [{"reaction": "BBr3 → BBr2 + Br", "how": "a covalent bond breaks", "products_less_the_molecule": {"enthalpy_at_298_K_kJ_per_mol": {"ωB97M-V": 410.6, "PBE0-D3(BJ)": 405.6, "r²SCAN-D4": 397.9, "ωB97M(2)": 415.6, "CCSD(T)": 409.3}, "agreement": "They agree on its sign, and span 18 kJ/mol, or 4% of ωB97M-V's.", "the_same_in_plane_waves": {"rev-vdW-DF2": 404.0, "r²SCAN+rVV10": 400.3, "optB88-vdW": 398.1, "RPBE": 375.6}, "spin–orbit_shift_within_those_kJ_per_mol (only degenerate radicals' and atoms' first-order lowering)": -15.4, "PBE0-D3(BJ)_entropy_at_298_K_and_1_bar_J_per_mol_K": 144}, "ceiling_on_the_forward_rate_at_300_°C": {"log10_per_s_in_100_Pa_of_N2": {"ωB97M-V": -23.9, "PBE0-D3(BJ)": -23.5, "r²SCAN-D4": -22.8, "ωB97M(2)": -24.3, "CCSD(T)": -23.8}, "in_ωB97M-V": {"at_high_pressure": {"log10_per_s": -20.2, "Arrhenius_energy_kJ_per_mol": 409, "log10_of_the_prefactor_per_s": 17.1}, "log10_of_the_share_of_10_Pa_of_this_reactant_that_this_step_alone_would_split_at_equilibrium": -12.9}}}], "these_channels_together": {"conditions": "10 Pa of the vapour in 100 Pa of N2. In ωB97M-V at 300 °C the fastest is BBr3 → BBr2 + Br, which has only a ceiling. It's for single molecules, with no oligomer counted.", "fastest_of_them_at_300_°C": "the same in every method", "log10_of_the_ceiling_on_the_forward_rate_per_s": {"100 °C": {"ωB97M-V": -43.3, "PBE0-D3(BJ)": -42.7, "r²SCAN-D4": -41.6, "ωB97M(2)": -44.0, "CCSD(T)": -43.2}, "200 °C": {"ωB97M-V": -31.5, "PBE0-D3(BJ)": -31.0, "r²SCAN-D4": -30.2, "ωB97M(2)": -32.0, "CCSD(T)": -31.4}, "300 °C": {"ωB97M-V": -23.9, "PBE0-D3(BJ)": -23.5, "r²SCAN-D4": -22.8, "ωB97M(2)": -24.3, "CCSD(T)": -23.8}, "400 °C": {"ωB97M-V": -18.6, "PBE0-D3(BJ)": -18.2, "r²SCAN-D4": -17.7, "ωB97M(2)": -18.9, "CCSD(T)": -18.5}}, "spread_across_methods_in_powers_of_ten": {"100 °C": 2.4, "200 °C": 1.8, "300 °C": 1.5, "400 °C": 1.3}, "°C_at_which_the_ceiling_on_the_forward_rate_reaches_0.01_per_s": {"ωB97M-V": "over 800", "PBE0-D3(BJ)": "over 800", "r²SCAN-D4": "over 800", "ωB97M(2)": "over 800", "CCSD(T)": "over 800"}, "°C_at_which_BBr3 → BBr2 + Br_alone_would_split_1%_of_10_Pa_of_its_reactant_at_equilibrium": {"ωB97M-V": "over 800", "PBE0-D3(BJ)": "over 800", "r²SCAN-D4": "over 800", "ωB97M(2)": "over 800", "CCSD(T)": "over 800"}}, "species": [{"species": "BBr3", "spin_in_ωB97M-V": "singlet", "in_PBE0-D3(BJ)": {"bond_lengths_Å": {"B–Br": [1.89]}, "dipole_moment_D": 0.0, "highest_filled_level_eV": -8.27, "orbital_gap_eV": 6.2, "zero_point_energy_kJ_per_mol": 15.8, "entropy_at_298_K_J_per_mol_K": 324, "atoms_Å": "Br 0.000 0.000 0.000; B 1.629 -0.704 -0.663; Br 1.994 -2.556 -0.503; Br 2.892 0.443 -1.486"}}, {"species": "Br", "spin_in_ωB97M-V": "doublet"}, {"species": "BBr2", "spin_in_ωB97M-V": "doublet", "in_PBE0-D3(BJ)": {"bond_lengths_Å": {"B–Br": [1.88]}, "atoms_Å": "Br 0.000 0.000 0.000; B 1.765 -0.610 -0.177; Br 2.298 -2.281 -0.842"}}], "relaxed_again_in_plane_waves": {"method": "From the same search, relaxed in rev-vdW-DF2 with the spin held, and with vibrations by finite differences. Its entropy is harmonic, at 1 bar, with softer modes raised to 50 cm⁻¹.", "species": [{"species": "BBr3", "in_rev-vdW-DF2": {"spin": "singlet", "entropy_at_298_K_J_per_mol_K": 326, "wavenumbers_cm⁻¹_(imaginary_as_negative)": "145 145 270 369 792 792"}}]}, "run_times": ["search over shapes, conformers and spins, with the learned potential OrbMol-v2, 2 runs (3 to 4 atoms): 11 to 12 s each on 4 vCPUs (AMD EPYC).", "rev-vdW-DF2 relaxations and vibrations in plane waves, in the DFT code (4 atoms): 362 s on 8 vCPUs (AMD EPYC).", "single points in four functionals in plane waves, in the DFT code, 4 runs (1 to 4 atoms): 50 to 257 s each on 8 vCPUs (AMD EPYC).", "PBE0-D3(BJ) relaxations and vibrations, in the DFT code, 3 runs (1 to 4 atoms): 6 to 179 s each on 4 vCPUs (AMD EPYC).", "single points in four functionals, with PBE0's charges and bond orders, in the DFT code, 3 runs (1 to 4 atoms): 5 to 67 s each on 4 vCPUs (AMD EPYC).", "survey of the ways to fall apart, with the learned potential OrbMol-v2 (4 atoms): 24 s on 4 vCPUs (AMD EPYC).", "CCSD(T) in a triple-zeta basis, and MP2 in a quadruple-zeta one, in the DFT code, 2 runs (3 to 4 atoms): 18 to 28 s each on 8 vCPUs (AMD EPYC, Intel Xeon).", "CCSD(T) in a triple-zeta basis, and MP2 in a quadruple-zeta one, in the DFT code (1 atoms): 4 s on 4 vCPUs (AMD EPYC)."]}